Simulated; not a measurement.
{"formula": "NbTeS4", "space_group": "P-1", "property": "orbital make-up of the electronic states", "method": {"name": "r²SCAN+rVV10, with Löwdin's projections of the states", "program": "our DFT code", "known_error": "In our tests on 61 crystals, our DFT code and VASP agreed within 0.05 eV on a centre and 1 point on a share nine times in ten, but another choice of orbitals often changes a share by 10 to 60% of itself, and typically moves a centre by 0.1 eV, or by 0.3 for an early metal's d and 0.7 for a metal's p."}, "notes": ["Our DFT code projects the states on free atoms' orbitals, made orthogonal by Löwdin's method, and our own script averages over energy, so counts and shares are approximate.", "A shell's centre is the mean energy of the middle 80% of its filled states, over all its element's atoms, and its marks are the means around their 10% and 90% points. Its count includes its share of the bonds, so a formally empty shell has one too.", "Energies are from the valence-band top, and states are counted down to −17 eV. A shell may have gaps between its marks, so its centre is a mean and needn't be a level. Weight in a distant band can pull a mark far out, and the centre too.", "The shares of the highest filled and the lowest empty state are means over any states that are degenerate with them. Those within 0.3 eV can differ, since a flatter band nearby can outweigh that state.", "The rest of the states lies in shells that aren't named, such as most elements' outer s, or in no orbital, as between the atoms. Most metals' empty p shells aren't projected on, so their neighbours' counts and shares take in part of that weight.", "These states are calculated without spin–orbit coupling, which would split Te 5p."], "caution": "The crystal's structure or ground state is in some doubt; see the notes after the results.", "structure": {"cell": {"a": 6.283, "b": 6.405, "c": 8.461, "alpha": 103.22, "beta": 116.81, "gamma": 95.66}, "sites": [["Nb", "2i", 0.2224, 0.4994, 0.5], ["Te", "2i", 0.305, 0.8203, 0.956], ["S", "2i", 0.1452, 0.4172, 0.7544], ["S", "2i", 0.1206, 0.8481, 0.6401], ["S", "2i", 0.3284, 0.4001, 0.2348], ["S", "2i", 0.4524, 0.7266, 0.3848]], "relaxed_in": "r²SCAN+rVV10", "starting_structure": "a calculated one from the Alexandria database"}, "values": {"filled_shells": {"Nb 4d": {"electrons_per_atom": 4.0, "centre_eV": null, "lower_mark_eV": null, "upper_mark_eV": -0.3}, "Te 5s": {"electrons_per_atom": 1.9, "centre_eV": -11.42, "lower_mark_eV": -14.9, "upper_mark_eV": -6.4}, "Te 5p": {"electrons_per_atom": 3.6, "centre_eV": -3.43, "lower_mark_eV": null, "upper_mark_eV": -0.7}, "S 3p": {"electrons_per_atom": 4.3, "centre_eV": -3.67, "lower_mark_eV": -6.7, "upper_mark_eV": -1.3}}, "shares_within_0.3_eV_of_the_valence_band_top_percent": {"Nb 4d": 64, "S 3p": 23, "Te 5p": 10, "the rest": 3}, "shares_within_0.3_eV_of_the_conduction_band_bottom_percent": {"Te 5p": 51, "S 3p": 31, "Nb 4d": 8, "Te 5s": 1, "the rest": 9}, "shares_of_the_highest_filled_state_percent": {"Nb 4d": 72, "S 3p": 20, "Te 5p": 6, "the rest": 2}, "shares_of_the_lowest_empty_state_percent": {"Te 5p": 56, "S 3p": 29, "Nb 4d": 5, "Te 5s": 1, "the rest": 9}}, "ground_state": {"method": "r²SCAN+rVV10", "program": "our DFT code", "energy_above_hull_meV_per_atom": 80, "magnetic_order": "none"}, "notes_on_the_results": {"notes": ["Part of Nb 4d lies far down, among the s bands, which pull its lower mark down to −9.8 eV, and can pull its centre too, which comes out at −3.12 eV, so neither is given as a value.", "Part of Te 5p lies far down, among the s bands, which pull its lower mark down to −8.6 eV, so that isn't given as a value.", "The remaining notes are on the crystal's structure and ground state.", "The crystal's relaxation moved far from the starting structure.", "In r²SCAN+rVV10, a gap as narrow as this crystal's is often half the real one, or less."]}, "run_times": {"this_property": ["Our DFT code, r²SCAN+rVV10 single point with density of states (12 atoms, 100 k-points, 720-point k-mesh for the density of states): 48 s on 16 vCPUs (AMD EPYC)."]}}